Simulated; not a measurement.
{"series": "Zn(C2H5)2* → Zn(C2H5)* + C2H5*, on the clean faces of conductors", "what_changes": "the face", "about": "These values are gathered from the members' own records, and the series may have further members that aren't given here. A pair of members is compared in the methods that have both. The methods disagree on it if two put it in opposite orders, each by more than any stated margin, and it's otherwise too close to tell if one is within that margin. Signs are counted likewise. A percentage is null where the mean size is within the margin. Agreement between methods doesn't show that they're right.", "quantities": [{"quantity": "the reaction's energy, in eV", "methods_and_checks": ["Plane-wave PAW DFT. rev-vdW-DF2 made the structures and vibrations, from starts that learned potentials proposed, and r²SCAN+rVV10, optB88-vdW and RPBE are single points on those structures. optB88-vdW is close kin to rev-vdW-DF2, so their agreement shows little, and RPBE has no dispersion, so it binds large fragments too weakly. A star marks what is adsorbed. Each fragment is alone in its cell on a clean face, where a film that grows is crowded and rough. Energies are electronic, with no zero-point energy unless they say so. Against 9 binding energies of H, O and small molecules on Ru, Rh and Ir, derived from measurements, the mean absolute error was 0.33 eV (29% of the mean size) in rev-vdW-DF2, 0.49 (43%) in r²SCAN+rVV10, 0.33 (29%) in optB88-vdW and 0.29 (25%) in RPBE. In rev-vdW-DF2, all of them were too strong. RPBE's error is mostly that of NH₃ and two alkanes, which it binds too weakly or not at all. In rev-vdW-DF2, 7 differences between them of over 0.2 eV (0.61 on average) were 25% off, and 100% had the right sign. So rev-vdW-DF2 missed our pass mark (0.2 eV and 25%, with differences under 50% off and 85% right in sign). Trends between faces are barely tested. No measured case had a halogen, a precursor or a large ligand, or was on Mo or a compound. In all 26 whole reactions that were checked against tabulated enthalpies (of metal halides, carbonyls and RuO₄), all four methods put the way from the gaseous precursor to the film too far uphill, by a mean 1.6 to 1.9 eV a molecule (47% to 57% of the mean size). Their spread doesn't show this error, and how it's shared among the steps is unknown."], "members": [{"member": "Ir(111)", "rev-vdW-DF2": -0.72, "r²SCAN+rVV10": -0.47, "optB88-vdW": -0.82, "RPBE": -1.34}, {"member": "Mo(110)", "rev-vdW-DF2": -0.85, "r²SCAN+rVV10": -0.85, "optB88-vdW": -0.76, "RPBE": -0.85}, {"member": "Ni(111)", "rev-vdW-DF2": -0.9, "r²SCAN+rVV10": -0.8, "optB88-vdW": -0.83, "RPBE": -1.03}, {"member": "Pt(111)", "rev-vdW-DF2": -1.33, "r²SCAN+rVV10": -1.42, "optB88-vdW": -1.31, "RPBE": -1.36}, {"member": "W(110)", "rev-vdW-DF2": -0.83, "r²SCAN+rVV10": -0.89, "optB88-vdW": -0.72, "RPBE": -0.86}], "agreement": {"margin": 0.05, "all methods but RPBE": {"on_each_member's_sign": {"agree": 5, "disagree": 0}, "on_each_pair's_order": {"agree": 4, "disagree": 3, "too_close_to_tell": 3}}, "all methods": {"on_each_member's_sign": {"agree": 5, "disagree": 0}, "on_each_pair's_order": {"agree": 3, "disagree": 4, "too_close_to_tell": 3}}, "r²SCAN+rVV10 against rev-vdW-DF2": {"on_each_member's_sign": {"agree": 5, "disagree": 0}, "on_each_pair's_order": {"agree": 7, "disagree": 1, "too_close_to_tell": 2}, "mean_difference": 0.04, "mean_absolute_difference_as_percent_of_the_mean_size": 10.8, "mean_absolute_difference_in_changes_between_members_as_percent_of_their_mean_size": 65.1}, "optB88-vdW against rev-vdW-DF2": {"on_each_member's_sign": {"agree": 5, "disagree": 0}, "on_each_pair's_order": {"agree": 5, "disagree": 2, "too_close_to_tell": 3}, "mean_difference": 0.038, "mean_absolute_difference_as_percent_of_the_mean_size": 8.4, "mean_absolute_difference_in_changes_between_members_as_percent_of_their_mean_size": 38.0}, "RPBE against rev-vdW-DF2": {"on_each_member's_sign": {"agree": 5, "disagree": 0}, "on_each_pair's_order": {"agree": 4, "disagree": 3, "too_close_to_tell": 3}, "mean_difference": -0.162, "mean_absolute_difference_as_percent_of_the_mean_size": 17.5, "mean_absolute_difference_in_changes_between_members_as_percent_of_their_mean_size": 103.9}}}, {"quantity": "the barrier, as the rise from the reactants to the highest of them, the top and the products, in eV", "methods_and_checks": ["Plane-wave PAW DFT. rev-vdW-DF2 made the structures and vibrations, from starts that learned potentials proposed, and r²SCAN+rVV10, optB88-vdW and RPBE are single points on those structures. optB88-vdW is close kin to rev-vdW-DF2, so their agreement shows little, and RPBE has no dispersion, so it binds large fragments too weakly. A star marks what is adsorbed. Each fragment is alone in its cell on a clean face, where a film that grows is crowded and rough. Energies are electronic, with no zero-point energy unless they say so. Against 15 barriers of small molecules on Ru, Rh, Ir and NiAl, derived from measurements (three are those of functionals that match molecular beams, one of them RPBE), the mean absolute error was 0.41 eV (46% of the mean size) in rev-vdW-DF2, 0.50 (55%) in r²SCAN+rVV10, 0.35 (39%) in optB88-vdW and 0.16 (18%) in RPBE. On average rev-vdW-DF2 put the 7 from the gas 0.56 eV (77%) too low, the 5 splittings on the surface 0.29 eV (31%) too low and the 3 recombinations 0.28 eV (22%) too high. In rev-vdW-DF2, 29 differences between them of over 0.2 eV (0.87 on average) were 58% off, and 86% had the right sign. So rev-vdW-DF2 missed our pass mark (0.2 eV and 25%, with differences under 50% off and 85% right in sign). RPBE met it. Trends between faces are barely tested. No measured case had a halogen, a precursor or a large ligand, or was on Mo or a silicide. In all 26 whole reactions that were checked against tabulated enthalpies (of metal halides, carbonyls and RuO₄), all four methods put the way from the gaseous precursor to the film too far uphill, by a mean 1.6 to 1.9 eV a molecule (47% to 57% of the mean size). Their spread doesn't show this error, and how it's shared among the steps is unknown."], "members": [{"member": "Ir(111)", "note": "Further bonds part past its top. On PET-MAD the molecule broke as it landed in 100 of 112 tries, so it probably also has a faster way to split than this one.", "rev-vdW-DF2": 0.03, "r²SCAN+rVV10": 0.11, "optB88-vdW": 0.01, "RPBE": 0.03}, {"member": "Mo(110)", "note": "On a rigid slab the saddle has no imaginary mode, so its lowest one is left out of the rates. On PET-MAD the molecule broke as it landed in 19 of 112 tries, so it probably also has a faster way to split than this one.", "rev-vdW-DF2": 0.04, "r²SCAN+rVV10": 0.09, "optB88-vdW": 0.01, "RPBE": 0.0}, {"member": "Ni(111)", "note": "On the lowest proposed path DFT found no saddle, and its start relaxed straight to the products. On PET-MAD the molecule broke as it landed in 106 of 112 tries, so it probably also has a faster way to split than this one.", "rev-vdW-DF2": 0.04, "r²SCAN+rVV10": 0.06, "optB88-vdW": 0.06, "RPBE": 0.15}, {"member": "Pt(111)", "note": "The saddle's mode hardly changes the reacting Zn–C distance, so it's mainly another motion, such as a turn, a slide or an approach to the slab. On PET-MAD the molecule broke as it landed in 111 of 112 tries, so it probably also has a faster way to split than this one.", "rev-vdW-DF2": 0.02, "r²SCAN+rVV10": 0.01, "optB88-vdW": 0.03, "RPBE": 0.04}, {"member": "W(110)", "note": "On PET-MAD the molecule broke as it landed in 45 of 112 tries, so it probably also has a faster way to split than this one.", "rev-vdW-DF2": 0.02, "r²SCAN+rVV10": 0.07, "optB88-vdW": 0.0, "RPBE": 0.0}], "agreement": {"margin": 0.05, "all methods but RPBE": {"on_each_member's_sign": {"agree": 0, "disagree": 0, "too_close_to_tell": 5}, "on_each_pair's_order": {"agree": 0, "disagree": 0, "too_close_to_tell": 10}}, "all methods": {"on_each_member's_sign": {"agree": 0, "disagree": 0, "too_close_to_tell": 5}, "on_each_pair's_order": {"agree": 0, "disagree": 0, "too_close_to_tell": 10}}, "r²SCAN+rVV10 against rev-vdW-DF2": {"on_each_member's_sign": {"agree": 0, "disagree": 0, "too_close_to_tell": 5}, "on_each_pair's_order": {"agree": 0, "disagree": 0, "too_close_to_tell": 10}, "mean_difference": 0.038, "mean_absolute_difference_as_percent_of_the_mean_size": null, "mean_absolute_difference_in_changes_between_members_as_percent_of_their_mean_size": null}, "optB88-vdW against rev-vdW-DF2": {"on_each_member's_sign": {"agree": 0, "disagree": 0, "too_close_to_tell": 5}, "on_each_pair's_order": {"agree": 0, "disagree": 0, "too_close_to_tell": 10}, "mean_difference": -0.008, "mean_absolute_difference_as_percent_of_the_mean_size": null, "mean_absolute_difference_in_changes_between_members_as_percent_of_their_mean_size": null}, "RPBE against rev-vdW-DF2": {"on_each_member's_sign": {"agree": 0, "disagree": 0, "too_close_to_tell": 5}, "on_each_pair's_order": {"agree": 0, "disagree": 0, "too_close_to_tell": 10}, "mean_difference": 0.014, "mean_absolute_difference_as_percent_of_the_mean_size": null, "mean_absolute_difference_in_changes_between_members_as_percent_of_their_mean_size": null}}}]}